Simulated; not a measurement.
{"property": "binding of a point defect to a dislocation", "host": "ZnO", "host_structure": "wurtzite", "dislocation": "threading mixed (a+c) dislocation", "burgers_vector": "1/3⟨11-23⟩, 6.13 Å long", "line": "[0001]", "glide_plane": "{1-100}", "form": "a bonding from a further search", "defect": "Te in place of O", "series": ["Substitutes for O, and its vacancy, at the threading mixed (a+c) dislocation in ZnO, by defect", "Te in place of O at the dislocations of ZnO, by dislocation"], "definition": "The defect's energy in the perfect crystal less that at its best place found at the core, each over the same cell without it, so that a positive value means attraction. The defect is defined by the atoms added and removed, and may take any shape. The main value has the Fermi level at the middle of each method's own gap, and on each side the charge that HSE06 makes stable there, among those found. The cores' own bands keep their filling.", "cell": "A periodic cell of 672 atoms, 10.4 Å long along the line, has two straight dislocations of opposite sign. Each lies 17 Å from the nearest other, and the cell was strained to cancel its mean stress, except along the line. One dislocation takes the defect.", "method": "Plane-wave PAW DFT in our DFT code, at 0 K, with no vibrations or spin–orbit coupling. Every run has a cutoff of 330 eV (the middle of its fade, and below the program's default for many elements) and Gaussian smearing of 0.01 eV. r²SCAN relaxed the structures, at its own lattice. The values in HSE06 and a dielectric-dependent r²SCAN hybrid (23.0% exact exchange, which is 1/ε∞ in r²SCAN) are single points on those. Each supercell's energy follows our DFT code's search for lower electronic states, magnetic ones included. The reference is a perfect supercell of 672 atoms with the same length along the line. Forces are under 0.02 eV/Å, at the k-point (¼, ¼, ¼). Charged cells have Kumagai and Oba's correction, with r²SCAN's static permittivity (a mean of 9.1), and the two cells are aligned by the potential at the atoms farthest from the cores. A charge counts only where our own test finds its carriers bound to the defect, and not spread through the cell or along a core. A carrier that only a hybrid's own relaxation would trap is missed.", "search": "At the core the learned potential PET-MAD made 64 relaxations, from unlike sites and from random leaps. At each charge of the main search another learned potential relaxed 44 starts. DFT relaxed 15 structures: the lowest of those and some sites picked for their strain or bonding, and at other charges its own lowest. The perfect crystal was searched likewise, with 6 in DFT.", "known_errors": "This kind of calculation missed its small check against measurements. In Si, r²SCAN binds neutral O 44% and neutral B 90% more strongly than measured, and neutral Au 53% more weakly, though measurements average over sites. A weaker check of sites, mostly against images of nitride alloys, passed with 9 of 10: in eight cases in GaN, AlN and diamond (four from one experiment) r²SCAN puts the solute on the observed side of the core, as its size alone would, and in GaN it picks the dislocation that gathers more Al, but not the one that gathers more Mg. Binding energies in other hosts, and the charge levels, are unchecked. In 15 repeats, a cell with 1.8 times the atoms changed r²SCAN's binding by 0.025 eV (3%) on average, and by up to 0.08 eV (20%) for a charged dopant in GaAs. In 5, a longer line changed it by 0.016 eV (1%) on average. In 29 random cases, two searches from different seeds, one twice as wide and neither with exchanges of atoms, gave main values within 0.05 eV in 25. For a vacancy and an interstitial in SiC they differed by 0.6 and 0.7 eV (19 and 66%). In 6 cases the energy at some charge differed by over 0.1 eV, so the other charges and the levels are less sure. On 67 bindings in 14 semiconductors, r²SCAN in VASP differed by 0.024 eV (2%) on average, and at most by 0.18 eV (43%), for Cu in InP. That leaves out five in which VASP ended in another spin state, and those in which it gave no value. In 58 tests of r²SCAN, PBEsol and RPBE on small cells, these settings gave forces within 0.5% of those at 600 eV with the default cores.", "doubts": ["Some of these results are doubtful; see the notes after them."], "charge": {"at_the_core": 2, "in_the_perfect_crystal": 0}, "binding_energy_eV": {"r²SCAN": 2.08, "HSE06": 2.69, "dielectric-dependent r²SCAN hybrid": 2.77}, "by_charge": {"+2": {"r²SCAN at the core": "1 O at 2.08 Å, 0.0 μB", "r²SCAN in the perfect crystal": "1 O + 1 Zn at 2.10–2.54 Å, 0.0 μB, and metastable, as freeing carriers to a band gains 0.27 eV"}, "+1": {"r²SCAN at the core": "4 Zn + 2 O at 2.58–3.07 Å, 1.0 μB", "r²SCAN in the perfect crystal": "4 Zn at 2.52–2.56 Å, 1.0 μB", "binding_eV": {"r²SCAN": 2.37, "HSE06": 2.66}}, "0": {"r²SCAN at the core": "5 Zn + 2 O at 2.54–3.17 Å, 0.0 μB", "r²SCAN in the perfect crystal": "4 Zn at 2.48–2.51 Å, 0.0 μB", "binding_eV": {"r²SCAN": 1.6, "HSE06": 1.72}}}, "charge_levels": {"about": "Transitions between the charges that count, in eV above the perfect crystal's valence edge, so with no shallow, hydrogen-like ones. HSE06 has only the charges that r²SCAN makes stable, or nearly so, in or near its gap, at the core or in the crystal. The core's are given only within the window in which the clean core stays neutral, as judged by the clean array's bands and by opening or forming a bond to trap two carriers, with like trials of one. Here it's narrowed by a deeper trap, which separate runs found by relaxing a guest's charged form without the guest.", "r²SCAN": {"crystal's_gap": 1.26, "in_the_perfect_crystal": {"+1/0": 0.13}, "window": [0.11, 1.19], "at_the_core": {"+1/0": 0.89}, "binding_eV_with_the_Fermi_level_at_the_window's_ends": [3.1, 1.6]}, "HSE06": {"crystal's_gap": 2.54, "in_the_perfect_crystal": {"+2/0": 0.77}, "window": [0.33, 2.45], "at_the_core": {"+2/0": 1.75}, "binding_eV_with_the_Fermi_level_at_the_window's_ends": [3.7, 1.72]}}, "by_place": {"about": "r²SCAN's binding at each unlike place that it relaxed, with the charge 0 there and in the perfect crystal.", "columns": ["x from the core's middle (Å)", "y", "the clean site's volume (% over the crystal's)", "nearest atoms", "binding (eV)"], "rows": [[0.6, -4.8, 7.8, "5 Zn + 2 O at 2.54–3.17 Å", 1.6], [-0.9, -4.2, 4.8, "5 Zn + 2 O at 2.53–3.11 Å", 1.15], [-0.2, 1.3, -2.8, "5 Zn + 1 O at 2.50–2.84 Å", 0.46], [8.5, -10.0, 0.1, "4 Zn at 2.48–2.51 Å", "between the dislocations"], [-0.5, -1.9, -1.2, "4 Zn + 1 O at 2.46–3.01 Å"], [-0.8, 3.8, -6.7, "5 Zn at 2.46–3.03 Å", -0.1]]}, "structures_in_r²SCAN": {"about": "Of the main states. Atoms are given in Å from the guest, with z along the line, and at the core y normal to {1-100}. The crystal's nearest neighbours are 1.97 Å apart. A Löwdin charge depends on its basis, and suits only a comparison of the two places.", "clean_core": {"period_ang": 5.21, "in_5.21_ang_of_line": {"rings_of_3_4_5_or_7_atoms": {"4": 2}, "atoms_without_their_four_usual_neighbours": {"Zn bonded to 3 O": 1, "Zn bonded to 5 O": 1}}, "shortest_and_longest_bonds_ang": {"Zn–O": [1.88, 2.33]}, "least_and_greatest_bond_angle_deg": [82, 165]}, "at_the_core": {"ang_from_the_core's_middle": 4.2, "side": "away from the extra half-plane (stretched)", "clean_site's_Voronoi_volume_percent_over_the_crystal's": 4.8, "clean_site's_neighbours": {"Zn": 4}, "electron's_potential_energy_at_the_clean_site_over_the_far_atoms'_eV": 0.16, "ang_off_its_site": 0.81, "host_atoms_that_moved_over_0.3_bonds": 7, "Lowdin_charge_e": -0.14, "moment_added_to_the_cell_muB": 0.0, "charge_correction_eV": 0.18, "atoms": ["Te 0.00 0.00 0.00", "O 1.27 -1.08 -1.25", "Zn -1.25 0.29 -2.33", "Zn 1.52 -1.26 2.00", "Zn -2.34 -0.97 1.23", "Zn -1.51 2.49 0.26", "O -1.52 1.76 2.00", "Zn 3.05 -0.13 -0.40", "O 0.00 3.21 -0.53", "Zn 1.09 -3.07 -0.85", "O 1.19 -2.96 1.15", "O 3.05 -0.14 1.58", "Zn 1.85 2.90 -0.01"]}, "in_the_perfect_crystal": {"nearest_atoms": "4 Zn at 2.48–2.51 Å", "ang_off_its_site": 0.08, "host_atoms_that_moved_over_0.3_bonds": 1, "Lowdin_charge_e": -1.0, "moment_added_to_the_cell_muB": 0.0, "relaxation_volume_from_the_cell's_pressure_ang3": 20.5, "atoms": ["Te 0.00 0.00 0.00", "Zn 0.00 -2.32 0.87", "Zn -2.01 1.16 0.87", "Zn 2.01 1.16 0.87", "Zn 0.00 0.00 -2.51", "Zn 0.00 0.00 3.21", "O 1.70 0.98 -2.72", "O -1.70 0.98 -2.72", "O 0.00 -1.96 -2.72", "O -1.72 2.93 0.07", "O 3.40 0.02 0.08", "O -3.40 0.02 0.08", "O 1.72 2.93 0.07", "O 1.68 -2.95 0.08", "O -1.68 -2.96 0.08", "O 1.70 0.98 2.81", "O 0.00 -1.97 2.81", "O -1.70 0.98 2.81"]}}, "notes_on_the_results": {"doubts": ["Atoms over two bonds from the defect moved by up to 1.2 Å, so the core has shifted or been rebuilt, and the value holds for one defect in each 10 Å of line."]}, "run_times": ["r²SCAN relaxation of the host alone in the dipole's cell, with a search for lower electronic states, in our DFT code (672 atoms): 1,126 s on 32 vCPUs (AMD EPYC).", "a search of a defect's sites and shapes, with the learned potential PET-MAD, 2 runs (672 atoms): 217 to 318 s each on 16 vCPUs (AMD EPYC).", "r²SCAN relaxation of the defect in the dipole's cell, with a search for lower electronic states, in our DFT code, 15 runs (672 atoms): 38 to 123 s each on one H100.", "relaxations with a learned potential, and not DFT, 8 runs (672 atoms): 6 to 28 s each on one shared H100.", "r²SCAN relaxation of the host after the guest has left, in the dipole's cell, with a search for lower electronic states, in our DFT code, 4 runs (672 atoms): 45 to 53 s each on one H100.", "HSE06 single point of the defect in the dipole's cell, with a search for lower electronic states, in our DFT code, 3 runs (672 atoms): 90 to 96 s each on one H100.", "HSE06 single point of the host alone in the dipole's cell, with a search for lower electronic states, in our DFT code (672 atoms): 87 s on one H100.", "r²SCAN relaxation of carriers that the clean core traps, in the dipole's cell, with a search for lower electronic states, in our DFT code, 6 runs (672 atoms): 1,038 to 6,710 s each on 32 vCPUs (AMD EPYC, Intel Xeon).", "dielectric-dependent r²SCAN hybrid single point of the defect in the dipole's cell, with a search for lower electronic states, in our DFT code (672 atoms): 123 s on one H100.", "dielectric-dependent r²SCAN hybrid single point of the host alone in the dipole's cell, with a search for lower electronic states, in our DFT code (672 atoms): 110 s on one H100.", "r²SCAN relaxation of the host alone in the perfect supercell, with a search for lower electronic states, in our DFT code (672 atoms): 620 s on 32 vCPUs (AMD EPYC).", "r²SCAN relaxation of the defect in the perfect supercell, with a search for lower electronic states, in our DFT code, 6 runs (672 atoms): 36 to 255 s each on one H100.", "HSE06 single point of the defect in the perfect supercell, with a search for lower electronic states, in our DFT code, 3 runs (672 atoms): 88 to 133 s each on one H100.", "HSE06 single point of the host alone in the perfect supercell, with a search for lower electronic states, in our DFT code (672 atoms): 86 s on one H200.", "dielectric-dependent r²SCAN hybrid single point of the defect in the perfect supercell, with a search for lower electronic states, in our DFT code (672 atoms): 120 s on one H100.", "dielectric-dependent r²SCAN hybrid single point of the host alone in the perfect supercell, with a search for lower electronic states, in our DFT code (672 atoms): 106 s on one H200."]}